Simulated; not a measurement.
{"material": "amorphous SiO₂/largely crystalline HfO₂ with an oxide layer of 75% Pb and 25% Ce", "family": "dipole layers between amorphous silica and largely crystalline hafnia", "design": {"dopant": "Pb", "codopant": "Ce", "share": 25}, "added_cations_1e14_per_cm2": {"Ce": 1.81, "Pb": 5.44}, "method": "Learned potentials made this structure. NEP89 quenched the two films, and PET-MAD relaxed them, and then, with every mass set to 25 u, melted the middle of the stack at 5000 K, held it at 3200 K for 4.5 ps, cooled it to 1400 K in 9 ps and then to 100 K, and relaxed it. r²SCAN at 500 eV (PAW, Γ point, dipole correction) then relaxed it for up to 12 steps, towards 0.12 eV/Å. Atoms tagged 0 stayed where the potentials put them, and those tagged 2 moved as one body. The undoped stacks' and crystalline oxides' values were calculated beforehand in the DFT code, with the same PAW files. A threshold shift is the vacuum step of a blank, which is the same stack with a layer of HfO₂, less this stack's.", "check_against_measurements": "This method missed its check: for six elements, differences between mean shifts were 0.32 V off, where 0.25 was allowed and predicting no change gives 0.44. That supports a large change's direction, and not its size. The other quantities are unchecked. No measured shift was compared for Ce. No measured shift was compared for Pb.", "limits": "There is no silicon channel, gate metal or fixed charge, and the layer was put at the interface by hand. The potentials have no explicit long-range electrostatics. PET-MAD's energies favour large dipoles more than r²SCAN's do, so it probably exaggerates differences between layers. The slab's free faces can set its gap. The melt's height is fixed by an assumed volume for each oxide, which the added thickness mostly repeats.", "note": "This is one small glass. Its step scatters from glass to glass by 0.6 to 1.2 V, depending on the layer, so only the mean of many is a prediction. A state's shares are as the DFT code divides it among the atoms, and another division would give other shares.", "zero_of_the_shifts": "The blank only adds HfO₂ to HfO₂, which should shift nothing, yet its vacuum step lies 0.26 ± 0.05 V from that of the stack with no layer, for an unknown cause. So the zero of these shifts is unsure by about that much, and those from the blank were mostly more negative than the measured ones.", "threshold_shift_of_all_cells_V": {"mean": -0.707, "standard_error": 0.065, "cells": 122, "mean_from_the_stack_with_no_layer": -0.448}, "r2SCAN": {"vacuum_step_hafnia_less_silica_eV": -1.713, "slab_gap_eV": 1.381, "highest_filled_state_shares": {"O": 0.76, "Si": 0.03, "Hf": 0.0, "Pb": 0.19, "Ce": 0.01}, "lowest_empty_state_shares": {"O": 0.05, "Si": 0.0, "Hf": 0.0, "Pb": 0.0, "Ce": 0.94}, "threshold_shift_V": 0.483, "largest_force_left_eV_per_angstrom": 0.087, "dopants": {"Ce": {"effective_coordination_number": 5.71, "oxygen_bond_angstrom": 2.236, "share_of_its_oxygens_on_Si": 0.45, "share_of_its_oxygens_on_Hf": 0.64}, "Pb": {"effective_coordination_number": 3.11, "oxygen_bond_angstrom": 2.299, "share_of_its_oxygens_on_Si": 0.35, "share_of_its_oxygens_on_Hf": 0.7}}, "Si_O_Si_bridges": 42, "oxygens_on_one_Si": 12, "O_O_bonds": 0}, "structure_from_the_learned_potentials": {"cell_angstrom": [10.5, 10.5, 30.0], "elements": "O Si O O Si Si O O O O O Si O Si O Si O O Si O O O O Si Si O Si O Si O Si O O O Si Si O O Si O O O Si O Si O Si Si Si O O O Si Si O O O Si O O O O O O O Si O O O O O O O O O Hf Hf O O O O O O O O Hf O O O O O O O Hf O O O O O O Hf Hf O O O O Hf O Hf Hf O O O Hf Hf O O O O Hf O O O Hf O Hf O O O Hf Hf Hf O Hf O Hf O Hf Hf Hf Hf O O Hf Pb Pb O O Pb Ce O O Pb O O O O Pb Pb Ce O O", "tags": "100000110010011000101101101111001010101110010001001100001110001000001010212211122222122112221212211112211111122111121221112122222222221111221111111111111111111111", "positions_angstrom": [[8.408, 9.304, 9.877], [5.124, 1.172, 6.477], [5.323, 3.706, 8.815], [8.865, 1.651, 6.18], [7.66, 2.62, 6.699], [10.136, 1.412, 7.15], [7.548, 1.086, 12.706], [3.38, 0.339, 10.909], [8.237, 4.099, 6.447], [4.528, 6.225, 8.821], [1.99, 7.478, 12.205], [8.641, 9.618, 8.307], [7.549, 8.554, 5.456], [3.448, 1.063, 12.364], [3.074, 2.618, 12.178], [0.167, 6.698, 8.841], [8.772, 8.165, 7.605], [3.753, 8.69, 9.282], [2.775, 9.93, 9.683], [9.89, 0.076, 8.029], [1.042, 2.445, 16.093], [5.029, 1.038, 12.838], [0.75, 8.021, 8.045], [0.86, 8.164, 11.305], [2.2, 10.205, 14.996], [2.434, 0.303, 8.341], [7.118, 8.78, 10.713], [7.475, 8.102, 12.1], [2.285, 3.597, 11.153], [3.301, 4.412, 10.227], [5.025, 7.752, 8.866], [9.002, 6.321, 5.637], [6.119, 2.037, 10.591], [10.246, 2.674, 8.179], [10.186, 2.823, 15.314], [6.013, 2.256, 9.012], [2.831, 8.729, 15.017], [3.163, 4.462, 7.418], [10.258, 2.602, 9.874], [1.35, 4.541, 12.113], [6.147, 10.032, 10.99], [3.552, 1.296, 6.097], [1.809, 5.321, 7.116], [8.996, 1.748, 15.619], [9.44, 5.14, 6.665], [1.423, 5.681, 8.669], [2.34, 0.419, 6.731], [10.262, 4.258, 12.443], [8.935, 7.883, 5.997], [7.305, 10.165, 7.583], [1.421, 9.336, 10.34], [10.283, 3.067, 13.651], [4.047, 4.688, 8.81], [1.264, 8.144, 6.496], [5.156, 1.198, 8.115], [0.493, 4.634, 6.395], [6.259, 7.736, 9.871], [6.269, 0.932, 11.746], [9.57, 1.267, 10.377], [9.471, 5.82, 8.143], [0.996, 1.225, 6.325], [10.416, 8.448, 5.592], [9.678, 3.762, 10.98], [2.024, 6.709, 6.249], [6.22, 2.295, 5.987], [6.49, 9.203, 6.534], [7.465, 2.416, 8.303], [5.609, 8.139, 7.39], [10.485, 7.104, 10.382], [2.268, 9.375, 6.209], [1.361, 2.663, 10.212], [5.518, 10.246, 5.8], [4.501, 5.063, 24.494], [5.601, 10.274, 15.912], [6.986, 10.312, 22.727], [8.461, 3.312, 24.114], [6.916, 8.539, 19.214], [2.948, 0.327, 18.944], [0.435, 5.101, 20.931], [1.736, 3.309, 22.728], [4.504, 8.561, 24.491], [6.983, 3.313, 22.731], [9.708, 3.32, 22.526], [4.504, 1.562, 24.492], [0.001, 6.621, 18.457], [5.871, 5.063, 23.021], [4.461, 10.314, 22.534], [5.742, 3.681, 18.865], [8.286, 9.609, 14.825], [1.736, 6.808, 22.73], [2.061, 1.557, 24.542], [9.756, 1.564, 24.48], [0.622, 10.244, 15.33], [0.622, 5.059, 23.013], [7.994, 6.971, 19.932], [7.315, 8.563, 24.542], [2.06, 5.056, 24.543], [0.72, 1.514, 20.889], [5.376, 9.923, 18.722], [7.068, 5.202, 17.142], [4.492, 0.7, 17.354], [0.626, 8.558, 23.011], [4.457, 6.814, 22.536], [5.689, 5.068, 20.904], [3.09, 8.362, 20.36], [8.617, 4.38, 19.662], [7.909, 4.927, 15.4], [8.117, 9.869, 19.948], [4.229, 6.777, 20.445], [0.626, 1.558, 23.01], [7.316, 1.561, 24.541], [5.634, 8.573, 20.916], [6.921, 3.484, 14.626], [9.986, 10.465, 20.3], [4.359, 3.461, 20.263], [2.061, 8.56, 24.542], [3.24, 5.097, 19.97], [6.985, 6.812, 22.732], [1.738, 10.309, 22.725], [10.1, 3.278, 20.404], [9.769, 4.31, 15.919], [5.529, 6.884, 18.86], [9.754, 5.064, 24.487], [6.977, 5.296, 19.162], [9.756, 8.56, 24.482], [8.462, 6.81, 24.115], [4.456, 3.317, 22.536], [9.709, 6.813, 22.526], [7.314, 5.062, 24.544], [3.206, 3.308, 24.12], [8.462, 10.31, 24.112], [5.873, 1.561, 23.02], [9.712, 10.312, 22.526], [3.208, 10.308, 24.118], [0.189, 8.589, 20.811], [9.559, 9.39, 16.287], [7.282, 6.671, 14.711], [9.969, 6.771, 20.297], [3.208, 6.808, 24.12], [5.874, 8.562, 23.02], [4.121, 10.046, 20.397], [0.637, 3.147, 18.679], [8.789, 1.738, 20.421], [1.524, 1.523, 17.871], [1.071, 5.088, 17.46], [1.922, 6.903, 14.271], [7.818, 8.685, 17.392], [5.249, 1.539, 20.72], [4.626, 4.1, 16.897], [8.865, 7.657, 13.563], [2.832, 0.57, 16.274], [10.12, 7.708, 15.445], [5.968, 8.036, 16.073], [5.539, 2.188, 16.535], [10.266, 8.826, 12.311], [2.537, 0.434, 13.551], [3.449, 2.619, 18.28], [7.118, 1.503, 19.147], [9.904, 0.696, 12.446], [6.922, 1.31, 14.902], [9.482, 5.476, 13.162], [0.014, 0.155, 18.269]]}, "structure_after_r2SCAN": {"cell_angstrom": [10.5, 10.5, 30.0], "elements": "O Si O O Si Si O O O O O Si O Si O Si O O Si O O O O Si Si O Si O Si O Si O O O Si Si O O Si O O O Si O Si O Si Si Si O O O Si Si O O O Si O O O O O O O Si O O O O O O O O O Hf Hf O O O O O O O O Hf O O O O O O O Hf O O O O O O Hf Hf O O O O Hf O Hf Hf O O O Hf Hf O O O O Hf O O O Hf O Hf O O O Hf Hf Hf O Hf O Hf O Hf Hf Hf Hf O O Hf Pb Pb O O Pb Ce O O Pb O O O O Pb Pb Ce O O", "tags": "100000110010011000101101101111001010101110010001001100001110001000001010212211122222122112221212211112211111122111121221112122222222221111221111111111111111111111", "positions_angstrom": [[8.44, 9.273, 9.875], [5.124, 1.172, 6.477], [5.323, 3.706, 8.815], [8.865, 1.651, 6.18], [7.66, 2.62, 6.699], [10.136, 1.412, 7.15], [7.663, 0.915, 12.537], [3.454, 0.407, 10.802], [8.237, 4.099, 6.447], [4.528, 6.225, 8.821], [2.178, 7.337, 12.015], [8.641, 9.618, 8.307], [7.549, 8.554, 5.456], [3.554, 1.059, 12.277], [3.158, 2.62, 12.173], [0.167, 6.698, 8.841], [8.772, 8.165, 7.605], [3.753, 8.69, 9.282], [2.806, 9.944, 9.661], [9.89, 0.076, 8.029], [1.328, 2.198, 15.824], [5.124, 0.993, 12.764], [0.75, 8.021, 8.045], [1.002, 8.091, 11.255], [2.451, 9.994, 14.78], [2.434, 0.303, 8.341], [7.102, 8.81, 10.668], [7.411, 8.271, 12.124], [2.326, 3.567, 11.145], [3.305, 4.423, 10.228], [5.025, 7.752, 8.866], [9.002, 6.321, 5.637], [6.16, 2.105, 10.595], [10.246, 2.674, 8.179], [10.408, 2.599, 15.204], [6.013, 2.256, 9.012], [3.141, 8.549, 14.725], [3.163, 4.462, 7.418], [10.303, 2.555, 9.853], [1.364, 4.487, 12.108], [6.132, 10.091, 10.766], [3.552, 1.296, 6.097], [1.809, 5.321, 7.116], [9.248, 1.522, 15.578], [9.44, 5.14, 6.665], [1.423, 5.681, 8.669], [2.34, 0.419, 6.731], [10.298, 4.098, 12.405], [8.935, 7.883, 5.997], [7.305, 10.165, 7.583], [1.467, 9.35, 10.35], [10.379, 2.851, 13.53], [4.047, 4.688, 8.81], [1.264, 8.144, 6.496], [5.156, 1.198, 8.115], [0.493, 4.634, 6.395], [6.267, 7.713, 9.868], [6.333, 0.911, 11.647], [9.646, 1.206, 10.344], [9.471, 5.82, 8.143], [0.996, 1.225, 6.325], [10.416, 8.448, 5.592], [9.703, 3.711, 10.928], [2.024, 6.709, 6.249], [6.22, 2.295, 5.987], [6.49, 9.203, 6.534], [7.465, 2.416, 8.303], [5.609, 8.139, 7.39], [10.501, 7.092, 10.386], [2.268, 9.375, 6.209], [1.405, 2.622, 10.214], [5.518, 10.246, 5.8], [4.857, 4.809, 24.146], [5.854, 9.998, 15.635], [7.341, 10.058, 22.379], [8.816, 3.059, 23.766], [7.254, 8.267, 18.893], [3.278, 0.062, 18.652], [0.732, 4.846, 20.578], [2.091, 3.055, 22.38], [4.859, 8.307, 24.143], [7.338, 3.06, 22.383], [10.063, 3.067, 22.178], [4.859, 1.308, 24.143], [0.397, 6.431, 18.128], [6.226, 4.809, 22.673], [4.816, 10.06, 22.186], [6.07, 3.422, 18.507], [8.61, 9.504, 14.623], [2.091, 6.555, 22.382], [2.417, 1.303, 24.193], [10.111, 1.31, 24.132], [0.9, 9.956, 15.177], [0.978, 4.806, 22.665], [8.365, 6.686, 19.556], [7.671, 8.31, 24.194], [2.416, 4.803, 24.195], [1.076, 1.265, 20.528], [5.716, 9.671, 18.414], [7.348, 4.984, 16.794], [4.791, 0.449, 17.094], [0.981, 8.304, 22.663], [4.812, 6.561, 22.188], [6.043, 4.816, 20.552], [3.45, 8.088, 20.019], [8.905, 4.005, 19.227], [8.227, 4.747, 15.032], [8.482, 9.596, 19.566], [4.577, 6.498, 20.099], [0.981, 1.305, 22.662], [7.672, 1.308, 24.193], [5.988, 8.306, 20.586], [7.242, 3.249, 14.392], [10.323, 10.206, 19.992], [4.687, 3.188, 19.896], [2.417, 8.306, 24.194], [3.58, 4.836, 19.627], [7.34, 6.558, 22.384], [2.094, 10.056, 22.377], [10.405, 3.023, 20.061], [10.026, 4.092, 15.796], [5.854, 6.633, 18.504], [10.11, 4.811, 24.139], [7.313, 5.031, 18.794], [10.111, 8.307, 24.134], [8.817, 6.557, 23.767], [4.811, 3.064, 22.188], [10.064, 6.559, 22.178], [7.669, 4.808, 24.196], [3.562, 3.054, 23.772], [8.817, 10.057, 23.764], [6.228, 1.308, 22.672], [10.067, 10.059, 22.178], [3.563, 10.054, 23.769], [0.563, 8.343, 20.488], [9.833, 9.123, 16.107], [7.401, 6.499, 14.485], [10.334, 6.548, 19.955], [3.563, 6.554, 23.772], [6.229, 8.309, 22.671], [4.47, 9.77, 20.076], [0.982, 2.92, 18.366], [9.116, 1.452, 20.176], [1.841, 1.268, 17.605], [1.444, 4.84, 17.154], [2.094, 6.745, 14.085], [8.039, 8.391, 17.045], [5.616, 1.288, 20.373], [4.985, 3.869, 16.523], [8.926, 7.555, 13.366], [3.125, 0.36, 16.022], [10.295, 7.454, 15.18], [6.039, 7.722, 15.864], [5.871, 1.921, 16.287], [10.478, 8.696, 12.359], [2.632, 0.32, 13.37], [3.774, 2.362, 17.996], [7.503, 1.279, 18.8], [10.068, 0.535, 12.357], [7.233, 1.043, 14.737], [9.455, 5.234, 13.186], [0.329, -0.119, 17.967]]}, "run_times": ["melt and quench of 2 cells with the learned potential PET-MAD, 64 runs (162 atoms): 2,190 to 7,304 s each on 4 vCPUs (AMD EPYC, Intel Xeon).", "r²SCAN relaxation, 128 runs (162 atoms): 320 to 14,587 s each on 16 vCPUs (AMD EPYC, Intel Xeon).", "HSE06 single point, 3 runs (162 atoms): 591 to 923 s each on 16 vCPUs (AMD EPYC)."]}